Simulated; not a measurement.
{"formula": "Hf2ON2", "space_group": "I4/mmm", "property": "surface energy and band edges", "of": {"face": "(1 0 1)", "termination": "N, with Hf at 0.27 Å beneath it as cut"}, "method": {"name": "r²SCAN on a slab, with HSE06 for the band edges that are marked so", "program": "dft", "known_error": "In our tests on ten faces, ionisation energies were on average 0.4 eV off in HSE06 and 0.8 in r²SCAN, and up to 1.1 and 1.7 too low (MgO), and seven faces' affinities 0.3 and 0.4 eV off on average, and up to 0.9 and 1.2; the surface energy is untested."}, "notes": ["The cut breaks 8.7 Hf–N (2.14 Å) bonds per nm², for the two new faces together.", "The slab is bare and stoichiometric. A learned potential (PET-OMat) chose its cut and starting positions, from which r²SCAN relaxed it, with its middle held. A reconstruction may have been missed.", "The values leave out spin–orbit coupling.", "The remaining notes are on the crystal's structure and ground state.", "The gap in r²SCAN is typically 20 to 30% too narrow, by our tests."], "values": {"surface_energy_J_per_m2": 1.17, "ionisation_energy_eV": 5.22, "electron_affinity_eV": 2.87, "ionisation_energy_hse06_eV": 5.64, "electron_affinity_hse06_eV": 2.62, "gap_at_face_eV": 2.35, "tensile_surface_stress_averaged_over_directions_N_per_m": 2.1, "outer_atoms_move_out_from_slab_middle_A": {"N": -0.02}}, "structure": {"cell": {"a": 3.991, "c": 10.852}, "sites": [["Hf", "4e", 0, 0, 0.179], ["O", "2a", 0, 0, 0], ["N", "4d", 0, 0.5, 0.25]], "relaxed_in": "r²SCAN", "starting_structure": "a calculated one from the Open Quantum Materials Database", "slab": {"atoms": 30, "thickness_A": 22.5, "surface_cell": {"a": 3.99, "b": 6.12, "gamma": 71.0}}}, "ground_state": {"method": "r²SCAN", "program": "dft", "energy_above_hull_meV_per_atom": 46, "magnetic_order": "none"}, "notes_on_the_results": {"notes": ["The remaining notes are on the crystal's structure and ground state.", "The crystal's relaxation began in space group C2/m with 5 atoms in the primitive cell, and ended within 0.03 Å of the higher symmetry of space group I4/mmm.", "The crystal lies 46 meV per atom above another structure of this formula, one from the Materials Project in space group P1."]}, "run_times": {"this_property": ["The learned potential PET-OMat, first guess at the structure, which DFT may not use (5 atoms): 11 s on 4 vCPUs (Intel Xeon).", "The learned potential PET-OMat, screening and relaxations of candidate slabs, 3 runs (at most 128 atoms): from 44 s (1 face) to 4.4 min (12 faces) on 16 vCPUs (AMD EPYC), summing to 6.0 min.", "r²SCAN relaxation in a fixed cell, 6 runs (cell with vacuum): from 11 s (20 atoms, 15 k-points, 5 steps) to 28 s (45 atoms, 10 k-points, 4 steps) on 16 vCPUs (AMD EPYC), summing to 2.0 min.", "r²SCAN single point, 5 runs (cell with vacuum): from 12 s (20 atoms, 24 k-points) to 27 s (40 atoms, 16 k-points) on 16 vCPUs (AMD EPYC), summing to 96 s.", "r²SCAN single point, 7 runs: from 7 s (5 atoms, 156 k-points) to 54 s (30 atoms, 12 k-points, cell with vacuum) on 4 vCPUs (AMD EPYC), summing to 2.6 min.", "r²SCAN single point with band energies, 3 runs (cell with vacuum): from 35 s (45 atoms, 12 k-points, bands at 21 k-points) to 41 s (40 atoms, 16 k-points, bands at 22 k-points) on 16 vCPUs (AMD EPYC), summing to 1.9 min.", "r²SCAN single point with band energies, 2 runs (5 atoms, bands at 1 k-point): 6 s (72 k-points) and 9 s (128 k-points) on 4 vCPUs (AMD EPYC).", "HSE06 single point with band energies (5 atoms, 128 k-points, bands at 5 k-points): 15 s on 16 vCPUs (AMD EPYC).", "HSE06 single point, 3 runs (cell with vacuum): from 3.0 min (20 atoms, 8 k-points) to 21 min (30 atoms, 8 k-points) on 16 vCPUs (AMD EPYC), summing to 29 min.", "Together these used 11 vCPU-hours.", "These runs were for 3 cuts of its faces together."]}}